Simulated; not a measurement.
{"subject": "A step of wet etching: the Si–O bond of Si(OH)₃–OC₂H₅, attacked in water by water, with 3 further water molecules", "context": "The cluster is a free molecule that stands for one site of deposited SiO₂, with no lattice to hold it. The etchant is met in rinses and every aqueous bath. Clusters and etchants are crossed systematically, so this needn't be a workable etch, and one step's rate isn't a film's etch rate.", "cluster_smiles": "CC[O:2][Si:1](O)(O)O", "etchant_smiles": "[OH2:3]", "numbered_atoms": "1 is the centre, 2 leaves it, and 3 or an atom like it attacks. Protons on N, O, S and halogens are free to move, so the names are of the starting forms.", "total_charge": 0, "method": {"search": "A learned potential (OrbMol-v2), with a correction for the solvent that we fitted to DFT, searched at random for the complexes, intermediates and saddles, with protons passing directly or by way of the other molecules. It kept only paths on which the named etchant breaks the named bond, though a water may bind the centre too, and which leave the cluster's other bonds whole. So an attack by another of the molecules, on another bond or on a capping group may be faster. Most of that search ran on a quicker network that we taught to copy the potential, which then refined the lowest. All structures are closed shells, so no path by way of radicals, or of the solid's own electrons and holes, was searched.", "structures_and_vibrations": "B3LYP-D4 in PySCF, in a C-PCM continuum of water with SMD's radii (but at least 2 Å for metals), then converged the lowest candidates, followed each saddle downhill to both its ends by relaxations in short steps, and gave the vibrations, by differences of its forces. Its basis is def2-SVP on H to F, and def2-TZVP on heavier atoms without the main groups' f functions, with diffuse functions on N, chalcogens and halogens. Every structure, vibration and energy here is from DFT or beyond. ", "energies": "Final energies are single points by PySCF, in the def2-TZVPD basis with density fitting, in SMD's continuum of water at 25 °C, with SMD18's radii for Br and I and at least 2 Å for each metal. Elements past Kr have def2's scalar-relativistic core potentials, and there is no other relativity, no spin–orbit coupling and no counterpoise correction. The second continuum is C-PCM, with 1.2 times the van der Waals radii (1.32 Å for H, and at least 2.4 Å for metals) and no surface tensions. The values in a vacuum are on the same structures. There most ions with two or more negative charges don't bind their last electrons, which only the basis holds in. CCSD(T) is a composite estimate of its basis limit in a vacuum, with ωB97M-V's solvation energy added: Hartree–Fock in quadruple zeta, MP2's correlation extrapolated from triple and quadruple zeta (both by PySCF), and Psi4's DLPNO-CCSD(T) less its local MP2 in triple zeta, with its normal cut-offs, but for a tight one on pairs and looser ones on triples. The bases are jun-cc-pV(n+d)Z for H, B to F and Al to Cl, cc-pwCVnZ for the d block, and aug-cc-pwCVnZ less its highest diffuse shell for the heavier p block, with core potentials from Cu on. The d block's outer cores and the heavier p block's d shells are correlated, and other cores are frozen. On 14 small reactions of ours, the local approximation was 0.014 eV (0.6% of their mean size) from canonical CCSD(T) on average, and at most 0.04 eV (3%), and bound every complex a little too weakly.", "charges_and_bond_orders": "Charges, Wiberg's bond orders (both in intrinsic atomic orbitals) and frontier levels are ωB97M-V's in SMD. Atoms are numbered by their lines in that point's own structure, and angles are in degrees.", "free_energies": "A free energy adds to each method's energy the zero-point and thermal terms of a rigid rotor and harmonic oscillator, with Grimme's free-rotor entropy for soft modes, at 1 mol/L. Each state is the lowest arrangement that was found for it, with no symmetry number or entropy of conformers, so values are for one bond. Changes of conformer and of hydrogen bonds, the moves of protons away from an intermediate's centre or within the reactants' and products' complexes, and a metal's uptake of water are all taken to be fast.", "barriers_and_rates": "The barrier is the largest rise in free energy along the path, from the separate reactants, their complex, or any intermediate that is reached before that rise's top. B3LYP-D4, with estimated thermal terms, judges which minima off the path are so reached. But where such a minimum seemed deep enough to raise the barrier, and its way in lay within about 30 kJ/mol of that top, ωB97M-V at 25 °C settles it for all methods. Every method's barrier is along the path that is lowest by ωB97M-V, which needn't be its own lowest. Rates are Eyring's, with no tunnelling or recrossing. The continuum is that of pure water at 25 °C at every temperature, which is a rough stand-in for a hot or concentrated bath, and its own entropy is counted in the energy. Bringing molecules together costs a gas's entropy here, so a barrier from the separate reactants probably grows too fast with temperature, by roughly 15 kJ/mol in 100 K, and these rates give no reliable activation energy."}, "known_errors": "These calculations missed their check against measurements, in every method. On 31 measured rates of molecules in water, ωB97M-V's barriers are 13 kJ/mol (17%) off on average, which is over a hundredfold in rate. It orders 49 of 53 clearly different pairs of molecules' rates rightly, but its differences are about as far off as the measured ones are large. Against 19 etch rates of Si, Ge and their compounds, each taken as one site's barrier, it's 27 kJ/mol (30%) off, and orders only 16 of 21 clear pairs rightly, so it doesn't predict selectivities. Its 22 activation energies are 30 kJ/mol (51%) too low on average. No molecule tested an oxidation, fluoride's attack on Si, or any bond of Si or Ge but Si–O, and nothing tested HfO₂, ZrO₂, a low-k film or any III–V compound but AlN. For Si–O bonds, ωB97M-V's barriers are 13 kJ/mol (19%) too high on average for four methylsiloxanes with H₃O⁺ and OH⁻, but 30 (30%) too low against six etch rates of silica. In our own tests, three new searches in place of the one, with an earlier and less thorough way of following them up, moved 102 barriers by 4 kJ/mol (6%) on average, 13 of them by over 10, and by at most 26. Converging and vibrating the structures again in a triple-zeta basis on every atom moved 21 smaller cases' barriers by 1.2 kJ/mol (1.4%) on average, and by at most 4. The forces leave out the grid's response. Adding it, on a finer grid, moved 34 structures' free energies by 0.3 kJ/mol on average (0.4% of a typical barrier), and by at most 3.", "separate_reactants": {"about": "The zero of every level is the cluster alone at 1 mol/L, and the etchant together with its waters at 13.8 mol/L, which is pure water's 55.3 shared among such clusters, each in the continuum.", "cluster": {"centre": "Si4", "centre's_charge": 1.95, "centre's_neighbours": [{"atoms": "Si4–O3", "group": "O(C), which leaves", "length_ang": 1.627, "bond_order": 0.74, "charge": -0.77, "hydrogen_bonds_accepted": 0}, {"atoms": "Si4–O5", "group": "OH", "length_ang": 1.637, "bond_order": 0.75, "charge": -0.91, "hydrogen_bonds_accepted": 0, "angle_from_the_leaving_atom": 102}, {"atoms": "Si4–O6", "group": "OH", "length_ang": 1.637, "bond_order": 0.75, "charge": -0.91, "hydrogen_bonds_accepted": 0, "angle_from_the_leaving_atom": 114}, {"atoms": "Si4–O7", "group": "OH", "length_ang": 1.637, "bond_order": 0.75, "charge": -0.92, "hydrogen_bonds_accepted": 0, "angle_from_the_leaving_atom": 114}], "highest_filled_eV": -10.734, "lowest_empty_eV": 0.693, "imaginary_modes_counted_as_real_per_cm": ["8i"]}, "etchant_with_its_waters": {"molecules": "4 H₂O", "highest_filled_eV": -11.552}}, "mechanism": "associative: the centre takes a new group, and the bond breaks afterwards", "lowest_path_found": [{"point": "the reactants' complex", "molecules": "SiC₂H₈O₄ + 4 H₂O", "free_energy_at_25_C_kJ_per_mol": {"ωB97M-V": 9.7, "PBE0-D3(BJ)": 4.9, "r²SCAN-D4": 3.5, "LC-ωPBE-D3(BJ)": 10.5, "ωB97M-V in C-PCM": 9.6}, "energy_without_thermal_terms_by_ωB97M-V_kJ_per_mol": -44.6, "centre": "Si4", "centre's_charge": 1.93, "centre's_neighbours": [{"atoms": "Si4–O3", "group": "O(C), which leaves", "length_ang": 1.645, "bond_order": 0.69, "charge": -0.75, "hydrogen_bonds_accepted": 1}, {"atoms": "Si4–O5", "group": "OH", "length_ang": 1.628, "bond_order": 0.78, "charge": -0.95, "hydrogen_bonds_accepted": 0, "angle_from_the_leaving_atom": 112}, {"atoms": "Si4–O6", "group": "OH", "length_ang": 1.625, "bond_order": 0.78, "charge": -0.94, "hydrogen_bonds_accepted": 0, "angle_from_the_leaving_atom": 107}, {"atoms": "Si4–O7", "group": "OH", "length_ang": 1.639, "bond_order": 0.74, "charge": -0.92, "hydrogen_bonds_accepted": 0, "angle_from_the_leaving_atom": 106}]}, {"point": "saddle 1", "what": "Between the two ends of its descents, Si4–O8 forms.", "unstable_mode_per_cm": "94i", "that_mode_mostly_changes": ["Si4–O8"], "free_energy_at_25_C_kJ_per_mol": {"ωB97M-V": 60.0, "PBE0-D3(BJ)": 66.9, "r²SCAN-D4": 60.0, "LC-ωPBE-D3(BJ)": 66.2, "ωB97M-V in C-PCM": 64.5}, "energy_without_thermal_terms_by_ωB97M-V_kJ_per_mol": 1.1, "centre": "Si4", "centre's_charge": 1.89, "centre's_neighbours": [{"atoms": "Si4–O3", "group": "O(C), which leaves", "length_ang": 1.663, "bond_order": 0.68, "charge": -0.74, "hydrogen_bonds_accepted": 1}, {"atoms": "Si4–O5", "group": "OH", "length_ang": 1.689, "bond_order": 0.66, "charge": -0.94, "hydrogen_bonds_accepted": 0, "angle_from_the_leaving_atom": 103}, {"atoms": "Si4–O6", "group": "OH", "length_ang": 1.66, "bond_order": 0.72, "charge": -0.92, "hydrogen_bonds_accepted": 0, "angle_from_the_leaving_atom": 115}, {"atoms": "Si4–O7", "group": "OH", "length_ang": 1.659, "bond_order": 0.73, "charge": -0.92, "hydrogen_bonds_accepted": 0, "angle_from_the_leaving_atom": 116}, {"atoms": "Si4–O8", "group": "OH₂", "length_ang": 2.176, "bond_order": 0.26, "charge": -0.73, "hydrogen_bonds_accepted": 0, "angle_from_the_leaving_atom": 83}]}, {"point": "intermediate 1", "what": "an adduct", "molecules": "SiC₂H₁₀O₅ + 3 H₂O", "free_energy_at_25_C_kJ_per_mol": {"ωB97M-V": 59.2, "PBE0-D3(BJ)": 61.4, "r²SCAN-D4": 56.2, "LC-ωPBE-D3(BJ)": 63.2, "ωB97M-V in C-PCM": 61.8}, "energy_without_thermal_terms_by_ωB97M-V_kJ_per_mol": -3.2, "centre": "Si4", "centre's_charge": 1.89, "centre's_neighbours": [{"atoms": "Si4–O3", "group": "O(C), which leaves", "length_ang": 1.686, "bond_order": 0.65, "charge": -0.78, "hydrogen_bonds_accepted": 0}, {"atoms": "Si4–O5", "group": "OH", "length_ang": 1.666, "bond_order": 0.69, "charge": -0.88, "hydrogen_bonds_accepted": 1, "angle_from_the_leaving_atom": 97}, {"atoms": "Si4–O6", "group": "OH", "length_ang": 1.671, "bond_order": 0.69, "charge": -0.89, "hydrogen_bonds_accepted": 1, "angle_from_the_leaving_atom": 95}, {"atoms": "Si4–O7", "group": "OH", "length_ang": 1.661, "bond_order": 0.72, "charge": -0.91, "hydrogen_bonds_accepted": 0, "angle_from_the_leaving_atom": 101}, {"atoms": "Si4–O8", "group": "OH₂", "length_ang": 2.109, "bond_order": 0.28, "charge": -0.72, "hydrogen_bonds_accepted": 0, "angle_from_the_leaving_atom": 178}]}, {"point": "saddle 2", "what": "Between the two ends of its descents, H21 moves from O8 to O10 and H25 moves from O10 to O11.", "unstable_mode_per_cm": "687i", "that_mode_mostly_changes": ["O11–H25", "O10–H25"], "free_energy_at_25_C_kJ_per_mol": {"ωB97M-V": 90.1, "PBE0-D3(BJ)": 82.4, "r²SCAN-D4": 72.4, "LC-ωPBE-D3(BJ)": 87.9, "ωB97M-V in C-PCM": 96.7}, "energy_without_thermal_terms_by_ωB97M-V_kJ_per_mol": 31.5, "note": "By ωB97M-V, with the thermal terms, it lies under a neighbouring minimum, and so is no barrier from that side.", "centre": "Si4", "centre's_charge": 1.86, "centre's_neighbours": [{"atoms": "Si4–O3", "group": "O(C), which leaves", "length_ang": 1.744, "bond_order": 0.58, "charge": -0.79, "hydrogen_bonds_accepted": 0}, {"atoms": "Si4–O5", "group": "OH", "length_ang": 1.7, "bond_order": 0.65, "charge": -0.89, "hydrogen_bonds_accepted": 1, "angle_from_the_leaving_atom": 91}, {"atoms": "Si4–O6", "group": "OH", "length_ang": 1.71, "bond_order": 0.63, "charge": -0.89, "hydrogen_bonds_accepted": 1, "angle_from_the_leaving_atom": 89}, {"atoms": "Si4–O7", "group": "OH", "length_ang": 1.687, "bond_order": 0.7, "charge": -0.92, "hydrogen_bonds_accepted": 0, "angle_from_the_leaving_atom": 95}, {"atoms": "Si4–O8", "group": "OH", "length_ang": 1.802, "bond_order": 0.51, "charge": -0.87, "hydrogen_bonds_accepted": 1, "angle_from_the_leaving_atom": 177}], "other_changing_bonds": [{"atoms": "O8–H21", "length_ang": 1.483, "bond_order": 0.22}, {"atoms": "O10–H21", "length_ang": 1.047, "bond_order": 0.62}, {"atoms": "O10–H25", "length_ang": 1.203, "bond_order": 0.43}, {"atoms": "O11–H25", "length_ang": 1.221, "bond_order": 0.41}]}, {"point": "intermediate 2", "what": "an adduct", "molecules": "SiC₂H₉O₅⁻ + H₃O⁺ + 2 H₂O", "free_energy_at_25_C_kJ_per_mol": {"ωB97M-V": 94.0, "PBE0-D3(BJ)": 89.7, "r²SCAN-D4": 80.3, "LC-ωPBE-D3(BJ)": 93.7, "ωB97M-V in C-PCM": 102.5}, "energy_without_thermal_terms_by_ωB97M-V_kJ_per_mol": 24.1, "centre": "Si4", "centre's_charge": 1.86, "centre's_neighbours": [{"atoms": "Si4–O3", "group": "O(C), which leaves", "length_ang": 1.771, "bond_order": 0.54, "charge": -0.74, "hydrogen_bonds_accepted": 1}, {"atoms": "Si4–O5", "group": "OH", "length_ang": 1.704, "bond_order": 0.64, "charge": -0.89, "hydrogen_bonds_accepted": 1, "angle_from_the_leaving_atom": 90}, {"atoms": "Si4–O6", "group": "OH", "length_ang": 1.72, "bond_order": 0.61, "charge": -0.86, "hydrogen_bonds_accepted": 1, "angle_from_the_leaving_atom": 87}, {"atoms": "Si4–O7", "group": "OH", "length_ang": 1.691, "bond_order": 0.7, "charge": -0.92, "hydrogen_bonds_accepted": 0, "angle_from_the_leaving_atom": 92}, {"atoms": "Si4–O11", "group": "OH", "length_ang": 1.759, "bond_order": 0.59, "charge": -0.97, "hydrogen_bonds_accepted": 0, "angle_from_the_leaving_atom": 178}]}, {"point": "saddle 3", "what": "Between the two ends of its descents, H23 moves from O9 to O10 and H24 moves from O10 to O3.", "unstable_mode_per_cm": "699i", "that_mode_mostly_changes": ["O9–H23", "O10–H23"], "free_energy_at_25_C_kJ_per_mol": {"ωB97M-V": 90.6, "PBE0-D3(BJ)": 84.8, "r²SCAN-D4": 73.1, "LC-ωPBE-D3(BJ)": 88.8, "ωB97M-V in C-PCM": 99.7}, "energy_without_thermal_terms_by_ωB97M-V_kJ_per_mol": 29.0, "note": "By ωB97M-V, with the thermal terms, it lies under a neighbouring minimum, and so is no barrier from that side.", "centre": "Si4", "centre's_charge": 1.85, "centre's_neighbours": [{"atoms": "Si4–O3", "group": "O(C), which leaves", "length_ang": 1.796, "bond_order": 0.5, "charge": -0.72, "hydrogen_bonds_accepted": 1}, {"atoms": "Si4–O5", "group": "OH", "length_ang": 1.711, "bond_order": 0.63, "charge": -0.89, "hydrogen_bonds_accepted": 1, "angle_from_the_leaving_atom": 88}, {"atoms": "Si4–O6", "group": "OH", "length_ang": 1.754, "bond_order": 0.59, "charge": -0.96, "hydrogen_bonds_accepted": 0, "angle_from_the_leaving_atom": 176}, {"atoms": "Si4–O7", "group": "OH", "length_ang": 1.685, "bond_order": 0.7, "charge": -0.92, "hydrogen_bonds_accepted": 0, "angle_from_the_leaving_atom": 90}, {"atoms": "Si4–O8", "group": "OH", "length_ang": 1.702, "bond_order": 0.65, "charge": -0.89, "hydrogen_bonds_accepted": 1, "angle_from_the_leaving_atom": 88}], "other_changing_bonds": [{"atoms": "O3–H24", "length_ang": 1.479, "bond_order": 0.21}, {"atoms": "O9–H23", "length_ang": 1.214, "bond_order": 0.42}, {"atoms": "O10–H23", "length_ang": 1.21, "bond_order": 0.42}, {"atoms": "O10–H24", "length_ang": 1.048, "bond_order": 0.62}]}, {"point": "intermediate 3", "what": "an adduct", "molecules": "SiC₂H₁₀O₅ + 3 H₂O", "free_energy_at_25_C_kJ_per_mol": {"ωB97M-V": 55.2, "PBE0-D3(BJ)": 58.8, "r²SCAN-D4": 52.0, "LC-ωPBE-D3(BJ)": 59.0, "ωB97M-V in C-PCM": 58.9}, "energy_without_thermal_terms_by_ωB97M-V_kJ_per_mol": -9.7, "centre": "Si4", "centre's_charge": 1.88, "centre's_neighbours": [{"atoms": "Si4–O3", "group": "OH(C), which leaves", "length_ang": 2.016, "bond_order": 0.32, "charge": -0.57, "hydrogen_bonds_accepted": 0}, {"atoms": "Si4–O5", "group": "OH", "length_ang": 1.676, "bond_order": 0.68, "charge": -0.89, "hydrogen_bonds_accepted": 1, "angle_from_the_leaving_atom": 84}, {"atoms": "Si4–O6", "group": "OH", "length_ang": 1.673, "bond_order": 0.68, "charge": -0.88, "hydrogen_bonds_accepted": 1, "angle_from_the_leaving_atom": 85}, {"atoms": "Si4–O7", "group": "OH", "length_ang": 1.663, "bond_order": 0.72, "charge": -0.91, "hydrogen_bonds_accepted": 0, "angle_from_the_leaving_atom": 83}, {"atoms": "Si4–O8", "group": "OH", "length_ang": 1.707, "bond_order": 0.65, "charge": -0.95, "hydrogen_bonds_accepted": 0, "angle_from_the_leaving_atom": 177}]}, {"point": "saddle 4", "what": "Between the two ends of its descents, Si4–O3 breaks.", "unstable_mode_per_cm": "124i", "that_mode_mostly_changes": ["O3–Si4"], "free_energy_at_25_C_kJ_per_mol": {"ωB97M-V": 52.9, "PBE0-D3(BJ)": 57.9, "r²SCAN-D4": 51.5, "LC-ωPBE-D3(BJ)": 58.8, "ωB97M-V in C-PCM": 54.6}, "energy_without_thermal_terms_by_ωB97M-V_kJ_per_mol": -8.1, "note": "By ωB97M-V, with the thermal terms, it lies under a neighbouring minimum, and so is no barrier from that side.", "centre": "Si4", "centre's_charge": 1.91, "centre's_neighbours": [{"atoms": "Si4–O3", "group": "OH(C), which leaves", "length_ang": 2.243, "bond_order": 0.22, "charge": -0.59, "hydrogen_bonds_accepted": 0}, {"atoms": "Si4–O5", "group": "OH", "length_ang": 1.681, "bond_order": 0.68, "charge": -0.94, "hydrogen_bonds_accepted": 0, "angle_from_the_leaving_atom": 178}, {"atoms": "Si4–O6", "group": "OH", "length_ang": 1.664, "bond_order": 0.7, "charge": -0.89, "hydrogen_bonds_accepted": 1, "angle_from_the_leaving_atom": 80}, {"atoms": "Si4–O7", "group": "OH", "length_ang": 1.649, "bond_order": 0.74, "charge": -0.91, "hydrogen_bonds_accepted": 0, "angle_from_the_leaving_atom": 82}, {"atoms": "Si4–O11", "group": "OH", "length_ang": 1.663, "bond_order": 0.69, "charge": -0.88, "hydrogen_bonds_accepted": 1, "angle_from_the_leaving_atom": 81}]}, {"point": "the products' complex", "molecules": "SiH₄O₄ + C₂H₆O + 3 H₂O", "free_energy_at_25_C_kJ_per_mol": {"ωB97M-V": 10.4, "PBE0-D3(BJ)": 3.8, "r²SCAN-D4": 3.0, "LC-ωPBE-D3(BJ)": 10.7, "ωB97M-V in C-PCM": 9.6}, "energy_without_thermal_terms_by_ωB97M-V_kJ_per_mol": -43.3, "centre": "Si4", "centre's_charge": 1.95, "centre's_neighbours": [{"atoms": "Si4–O3", "group": "OH(C), which leaves", "length_ang": 3.671, "bond_order": 0, "charge": -0.62, "hydrogen_bonds_accepted": 1}, {"atoms": "Si4–O5", "group": "OH", "length_ang": 1.653, "bond_order": 0.69, "charge": -0.89, "hydrogen_bonds_accepted": 1}, {"atoms": "Si4–O6", "group": "OH", "length_ang": 1.624, "bond_order": 0.78, "charge": -0.95, "hydrogen_bonds_accepted": 0}, {"atoms": "Si4–O7", "group": "OH", "length_ang": 1.625, "bond_order": 0.78, "charge": -0.95, "hydrogen_bonds_accepted": 0}, {"atoms": "Si4–O8", "group": "OH", "length_ang": 1.639, "bond_order": 0.74, "charge": -0.92, "hydrogen_bonds_accepted": 0}]}], "barrier": {"at_25_C_kJ_per_mol": {"ωB97M-V": 94.0, "PBE0-D3(BJ)": 89.7, "r²SCAN-D4": 80.3, "LC-ωPBE-D3(BJ)": 93.7, "ωB97M-V in C-PCM": 102.5}, "range_over_the_methods_kJ_per_mol": 22.2, "that_range_as_percent_of_ωB97M-V's_barrier": 24, "by_ωB97M-V_it_runs": "from the separate reactants to intermediate 2", "its_parts_by_ωB97M-V_kJ_per_mol": {"energy_in_a_vacuum": 15.9, "the_continuum": 8.2, "zero_point_energy": 16.4, "thermal_enthalpy": -6.8, "minus_T_times_entropy": 60.2}, "the_same_rise_by_the_structures'_B3LYP-D4_kJ_per_mol": 97.4}, "rates": [{"celsius": 25, "barrier_by_ωB97M-V_kJ_per_mol": 94.0, "log10_of_the_rate_per_second_in_pure_water": {"ωB97M-V": -3.7, "PBE0-D3(BJ)": -2.9, "r²SCAN-D4": -1.3, "LC-ωPBE-D3(BJ)": -3.6, "ωB97M-V in C-PCM": -5.2}}, {"celsius": 80, "barrier_by_ωB97M-V_kJ_per_mol": 105.2, "log10_of_the_rate_per_second_in_pure_water": {"ωB97M-V": -2.7, "PBE0-D3(BJ)": -2.1, "r²SCAN-D4": -0.7, "LC-ωPBE-D3(BJ)": -2.6, "ωB97M-V in C-PCM": -3.9}}, {"celsius": 160, "barrier_by_ωB97M-V_kJ_per_mol": 121.5, "log10_of_the_rate_per_second_in_pure_water": {"ωB97M-V": -1.7, "PBE0-D3(BJ)": -1.2, "r²SCAN-D4": 0.0, "LC-ωPBE-D3(BJ)": -1.7, "ωB97M-V in C-PCM": -2.7}}], "another_path": {"mechanism": "associative: the centre takes a new group, and the bond breaks afterwards", "points": ["the reactants' complex", {"point": "saddle 5", "what": "Between the two ends of its descents, Si4–O8 forms, H20 moves from O8 to O9 and H23 moves from O9 to O11.", "unstable_mode_per_cm": "676i", "that_mode_mostly_changes": ["O11–H23", "O9–H23"], "free_energy_at_25_C_kJ_per_mol": {"ωB97M-V": 90.5, "PBE0-D3(BJ)": 83.3, "r²SCAN-D4": 72.6, "LC-ωPBE-D3(BJ)": 88.5, "ωB97M-V in C-PCM": 98.9}, "energy_without_thermal_terms_by_ωB97M-V_kJ_per_mol": 28.8, "note": "By ωB97M-V, with the thermal terms, it lies under a neighbouring minimum, and so is no barrier from that side.", "centre": "Si4", "centre's_charge": 1.86, "centre's_neighbours": [{"atoms": "Si4–O3", "group": "O(C), which leaves", "length_ang": 1.742, "bond_order": 0.58, "charge": -0.79, "hydrogen_bonds_accepted": 0}, {"atoms": "Si4–O5", "group": "OH", "length_ang": 1.701, "bond_order": 0.65, "charge": -0.89, "hydrogen_bonds_accepted": 1, "angle_from_the_leaving_atom": 92}, {"atoms": "Si4–O6", "group": "OH", "length_ang": 1.713, "bond_order": 0.63, "charge": -0.88, "hydrogen_bonds_accepted": 1, "angle_from_the_leaving_atom": 94}, {"atoms": "Si4–O7", "group": "OH", "length_ang": 1.685, "bond_order": 0.7, "charge": -0.93, "hydrogen_bonds_accepted": 0, "angle_from_the_leaving_atom": 90}, {"atoms": "Si4–O8", "group": "OH", "length_ang": 1.804, "bond_order": 0.51, "charge": -0.87, "hydrogen_bonds_accepted": 1, "angle_from_the_leaving_atom": 177}], "other_changing_bonds": [{"atoms": "O8–H20", "length_ang": 1.478, "bond_order": 0.22}, {"atoms": "O9–H20", "length_ang": 1.049, "bond_order": 0.62}, {"atoms": "O9–H23", "length_ang": 1.191, "bond_order": 0.44}, {"atoms": "O11–H23", "length_ang": 1.232, "bond_order": 0.4}]}, "intermediate 2", {"point": "saddle 6", "what": "Between the two ends of its descents, Si4–O3 breaks, H21 moves from O10 to O3 and H23 moves from O9 to O10.", "unstable_mode_per_cm": "659i", "that_mode_mostly_changes": ["O9–H23", "O10–H23"], "free_energy_at_25_C_kJ_per_mol": {"ωB97M-V": 91.1, "PBE0-D3(BJ)": 85.4, "r²SCAN-D4": 73.4, "LC-ωPBE-D3(BJ)": 89.4, "ωB97M-V in C-PCM": 101.8}, "energy_without_thermal_terms_by_ωB97M-V_kJ_per_mol": 29.5, "note": "By ωB97M-V, with the thermal terms, it lies under a neighbouring minimum, and so is no barrier from that side.", "centre": "Si4", "centre's_charge": 1.86, "centre's_neighbours": [{"atoms": "Si4–O3", "group": "O(C), which leaves", "length_ang": 1.817, "bond_order": 0.49, "charge": -0.72, "hydrogen_bonds_accepted": 1}, {"atoms": "Si4–O5", "group": "OH", "length_ang": 1.71, "bond_order": 0.63, "charge": -0.89, "hydrogen_bonds_accepted": 1, "angle_from_the_leaving_atom": 88}, {"atoms": "Si4–O6", "group": "OH", "length_ang": 1.7, "bond_order": 0.65, "charge": -0.89, "hydrogen_bonds_accepted": 1, "angle_from_the_leaving_atom": 88}, {"atoms": "Si4–O7", "group": "OH", "length_ang": 1.685, "bond_order": 0.7, "charge": -0.92, "hydrogen_bonds_accepted": 0, "angle_from_the_leaving_atom": 92}, {"atoms": "Si4–O8", "group": "OH", "length_ang": 1.74, "bond_order": 0.6, "charge": -0.96, "hydrogen_bonds_accepted": 0, "angle_from_the_leaving_atom": 176}], "other_changing_bonds": [{"atoms": "O3–H21", "length_ang": 1.483, "bond_order": 0.21}, {"atoms": "O9–H23", "length_ang": 1.228, "bond_order": 0.41}, {"atoms": "O10–H21", "length_ang": 1.048, "bond_order": 0.62}, {"atoms": "O10–H23", "length_ang": 1.196, "bond_order": 0.43}]}, "the products' complex"], "barrier_at_25_C_kJ_per_mol": {"ωB97M-V": 94.0, "PBE0-D3(BJ)": 89.7, "r²SCAN-D4": 80.3, "LC-ωPBE-D3(BJ)": 93.7, "ωB97M-V in C-PCM": 102.5}}, "net_reaction": {"about": "That bond's reaction with the neutral reagent, between separate molecules in the continuum with no explicit water, each at 1 mol/L but for water, which is pure. Against eight measured equilibria, ωB97M-V's net reactions are 28 kJ/mol (109%) too favourable for the four in which HF replaces a borate's OH, and 6 (47%) off on average for the rest.", "smiles": "CCO[Si](O)(O)O + O >> CCO + O[Si](O)(O)O", "free_energy_at_25_C_kJ_per_mol": {"ωB97M-V": -9.4, "PBE0-D3(BJ)": -10.3, "r²SCAN-D4": -10.3, "LC-ωPBE-D3(BJ)": -8.9, "CCSD(T)": -8.7, "ωB97M-V in C-PCM": -9.5}, "energy_without_thermal_terms_by_ωB97M-V_kJ_per_mol": 1.7}, "other_saddles_or_held_points": {"about": "These are the structures' own B3LYP-D4 energies, with no thermal terms, above the reactants' complex. None is on the paths above.", "list": [{"between": ["intermediate 3", "intermediate 1"], "is_a_saddle": true, "energy_kJ_per_mol": 94.8, "changing_bonds_ang": ["O–H 1.20", "O–H 1.21", "O–H 1.02", "O–H 1.57"]}]}, "starts_in_the_search": 9860, "series": ["Si(OH)₃ bound to a precursor's leftover group, in which what changes is the group that leaves", "Si(OH)₃–OC₂H₅ with each etchant"], "structures_ang": {"the separate cluster": ["C -0.822 2.044 0.171", "C 0.317 1.210 0.729", "O 0.790 0.260 -0.245", "Si 0.352 -1.303 -0.353", "O 1.045 -1.758 -1.764", "O -1.268 -1.535 -0.306", "O 0.834 -2.209 0.922", "H -0.507 2.576 -0.740", "H -1.138 2.791 0.916", "H -1.692 1.413 -0.074", "H 1.175 1.848 0.989", "H 0.005 0.683 1.646", "H 0.947 -2.678 -2.051", "H -1.819 -1.079 -0.959", "H 1.781 -2.262 1.120"], "the reactants' complex": ["C -2.226 1.217 0.738", "C -1.018 1.744 1.490", "O 0.212 1.203 0.961", "Si 1.019 -0.106 1.547", "O 0.086 -1.439 1.586", "O 2.354 -0.282 0.639", "O 1.438 0.279 3.084", "O 0.483 1.836 -1.686", "O 2.298 -1.873 -1.505", "O -1.243 -2.123 -0.631", "O 0.069 -0.689 -2.555", "H -2.149 1.444 -0.336", "H -3.140 1.693 1.127", "H -2.327 0.127 0.859", "H -0.944 2.837 1.393", "H -1.088 1.509 2.564", "H 0.205 0.267 -2.316", "H 2.338 -0.896 -0.147", "H 1.826 -0.406 3.647", "H 1.394 2.119 -1.856", "H 0.442 1.664 -0.715", "H 2.073 -2.786 -1.265", "H 1.503 -1.528 -1.981", "H -2.157 -1.811 -0.547", "H -0.855 -1.588 -1.366", "H -0.183 -0.707 -3.490", "H -0.411 -1.705 0.761"], "saddle 1": ["C -1.955 2.181 0.210", "C -1.284 1.482 -0.959", "O -0.276 0.555 -0.518", "Si 1.340 0.891 -0.311", "O 1.381 2.579 -0.362", "O 1.907 0.736 1.241", "O 2.314 0.630 -1.628", "O 1.488 -1.273 -0.137", "O -0.371 -2.778 -1.507", "O 0.574 -2.225 2.299", "O -1.642 -1.554 0.633", "H -2.402 1.448 0.900", "H -1.234 2.794 0.772", "H -2.757 2.841 -0.158", "H -0.846 2.215 -1.653", "H -2.018 0.890 -1.526", "H 1.352 2.988 -1.237", "H 2.103 1.589 1.656", "H 2.517 -0.294 -1.830", "H 0.890 -1.778 -0.742", "H 1.249 -1.591 0.766", "H -0.998 -2.461 -0.813", "H -0.708 -2.408 -2.337", "H 0.822 -3.129 2.548", "H 0.754 -1.687 3.087", "H -1.172 -0.761 0.282", "H -1.030 -1.881 1.323"], "intermediate 1": ["C 2.894 0.862 -2.335", "C 1.390 0.834 -2.135", "O 1.038 -0.223 -1.246", "Si -0.526 -0.546 -0.706", "O -0.838 0.960 -0.065", "O -0.074 -1.771 0.336", "O -1.282 -0.954 -2.127", "O -2.454 -0.975 0.031", "O 0.645 1.701 2.161", "O -2.727 -0.834 2.665", "O -0.034 -0.866 3.029", "H 3.252 -0.088 -2.764", "H 3.413 1.026 -1.376", "H 3.173 1.677 -3.021", "H 0.884 0.693 -3.109", "H 1.043 1.799 -1.725", "H -1.752 1.152 0.190", "H 0.864 -1.999 0.235", "H -0.690 -0.987 -2.892", "H -2.797 -1.833 -0.265", "H -2.580 -0.946 1.028", "H 0.182 1.521 1.311", "H 1.578 1.807 1.922", "H -3.117 0.014 2.926", "H -1.773 -0.782 2.936", "H 0.275 0.053 2.849", "H 0.016 -1.293 2.148"], "saddle 2": ["C 2.823 0.841 -2.355", "C 1.320 0.818 -2.126", "O 0.981 -0.207 -1.210", "Si -0.635 -0.558 -0.656", "O -0.828 1.032 -0.087", "O 0.026 -1.729 0.401", "O -1.204 -1.036 -2.171", "O -2.270 -0.919 0.011", "O 0.541 1.538 2.240", "O -2.634 -0.749 2.503", "O -0.265 -0.911 2.935", "H 3.174 -0.121 -2.762", "H 3.358 1.032 -1.411", "H 3.093 1.636 -3.070", "H 0.802 0.662 -3.095", "H 0.984 1.800 -1.746", "H -1.729 1.225 0.211", "H 0.978 -1.827 0.244", "H -0.516 -1.053 -2.851", "H -2.646 -1.748 -0.317", "H -2.560 -0.805 1.461", "H 0.135 1.443 1.342", "H 1.493 1.627 2.084", "H -2.995 0.126 2.720", "H -1.476 -0.794 2.825", "H 0.105 0.015 2.827", "H -0.054 -1.337 2.053"], "intermediate 2": ["C 2.351 0.627 1.739", "C 1.402 0.950 0.593", "O 0.288 0.061 0.582", "Si -1.380 0.652 0.496", "O -0.989 1.510 -0.924", "O -1.852 -0.987 0.273", "O -1.301 1.309 2.053", "O -0.689 -2.207 -1.644", "O -0.162 -0.068 -2.963", "O 1.234 -2.333 0.005", "O -3.042 1.211 0.354", "H 3.220 1.304 1.719", "H 2.720 -0.408 1.668", "H 1.845 0.746 2.711", "H 1.061 1.995 0.680", "H 1.934 0.871 -0.374", "H -1.730 2.050 -1.236", "H -2.816 -1.063 0.220", "H -0.489 1.084 2.529", "H -0.397 0.581 -2.246", "H -1.257 -1.765 -0.903", "H -0.446 -1.419 -2.262", "H 0.786 0.054 -3.126", "H 0.905 -1.427 0.300", "H 2.133 -2.189 -0.327", "H -3.501 1.270 1.202", "H 0.172 -2.410 -1.117"], "saddle 3": ["C 1.394 0.301 -3.061", "C 0.722 0.931 -1.853", "O 0.292 -0.075 -0.933", "Si -1.333 -0.047 -0.169", "O -0.887 1.406 0.618", "O -2.864 0.006 0.685", "O -2.037 -0.017 -1.699", "O -0.961 -1.544 0.548", "O 1.076 0.800 2.364", "O 2.260 -0.364 0.611", "O -0.318 -1.302 3.219", "H 2.257 -0.311 -2.755", "H 1.755 1.083 -3.750", "H 0.689 -0.344 -3.610", "H -0.138 1.540 -2.170", "H 1.425 1.609 -1.336", "H -1.618 1.769 1.141", "H -3.380 -0.809 0.618", "H -2.998 0.084 -1.661", "H -0.165 -1.962 0.187", "H 2.408 -1.295 0.844", "H 0.366 1.187 1.773", "H 1.755 0.203 1.553", "H 1.466 -0.338 -0.072", "H -1.107 -1.115 3.751", "H -0.653 -1.465 2.302", "H 0.592 0.069 2.852"], "intermediate 3": ["C 1.616 0.816 -2.896", "C 0.541 1.130 -1.874", "O 0.311 -0.009 -1.010", "Si -1.466 -0.374 -0.132", "O -1.208 1.112 0.598", "O -0.712 -1.733 0.486", "O -2.002 -0.441 -1.706", "O -2.946 -0.633 0.679", "O 0.780 0.861 2.624", "O 2.331 -0.186 0.659", "O -0.236 -1.666 3.226", "H 1.781 1.694 -3.541", "H 1.319 -0.032 -3.533", "H 2.571 0.569 -2.405", "H -0.417 1.352 -2.358", "H 0.820 1.991 -1.246", "H -1.962 1.389 1.142", "H 0.124 -2.015 0.087", "H -2.965 -0.509 -1.777", "H -3.324 -1.518 0.584", "H 1.101 -0.093 -0.389", "H 0.105 1.097 1.953", "H 1.899 0.232 1.451", "H 3.057 0.407 0.412", "H -0.474 -1.773 2.277", "H 0.439 0.013 2.992", "H -1.082 -1.681 3.700"], "saddle 4": ["C 2.682 0.665 1.440", "C 1.556 1.102 0.520", "O 0.423 0.218 0.619", "Si -1.644 0.960 0.165", "O -3.165 1.563 -0.222", "O -1.934 -0.675 0.277", "O -1.410 1.762 1.586", "O -0.943 -3.266 0.393", "O 0.158 -0.504 -2.923", "O 1.193 -1.938 -0.798", "O -0.873 1.451 -1.223", "H 3.530 1.363 1.351", "H 3.039 -0.343 1.177", "H 2.349 0.656 2.490", "H 1.198 2.106 0.790", "H 1.891 1.139 -0.530", "H -3.794 1.649 0.508", "H -2.855 -0.899 0.068", "H -0.666 1.470 2.131", "H 0.845 -0.102 -3.476", "H -0.709 -3.520 1.298", "H -1.291 -2.349 0.466", "H -0.173 0.229 -2.354", "H 0.665 -0.627 0.151", "H 0.844 -1.560 -1.639", "H -1.425 2.019 -1.783", "H 0.509 -2.569 -0.484"], "the products' complex": ["C 1.852 1.443 -2.531", "C 0.493 1.018 -2.002", "O 0.475 -0.356 -1.588", "Si -2.346 -0.455 0.758", "O -1.775 1.067 1.055", "O -1.782 -1.400 1.952", "O -1.937 -0.974 -0.727", "O -3.979 -0.350 0.865", "O 0.787 1.457 2.028", "O 1.935 -0.593 0.706", "O 0.501 -2.734 1.590", "H 1.819 2.496 -2.854", "H 2.150 0.826 -3.394", "H 2.625 1.350 -1.751", "H -0.278 1.112 -2.783", "H 0.188 1.660 -1.156", "H -1.992 1.771 0.425", "H -0.939 -1.916 1.810", "H -1.012 -0.781 -1.065", "H -4.511 -1.137 0.677", "H 1.074 -0.460 -0.808", "H -0.148 1.348 1.735", "H 1.600 0.177 1.240", "H 2.902 -0.530 0.710", "H 1.108 -2.025 1.259", "H 0.764 1.351 2.991", "H 0.426 -3.364 0.856"], "saddle 5": ["C 0.221 2.786 -2.394", "C 0.101 1.874 -1.183", "O 1.142 0.914 -1.187", "Si 1.220 -0.486 -0.154", "O 0.873 0.445 1.226", "O -0.126 -1.244 -0.896", "O 2.766 -0.826 -0.735", "O 1.387 -1.910 0.942", "O -0.595 -2.659 2.309", "O -1.794 0.980 1.724", "O -2.133 -1.517 0.840", "H 1.190 3.312 -2.393", "H 0.144 2.210 -3.330", "H -0.580 3.543 -2.388", "H -0.890 1.378 -1.192", "H 0.141 2.478 -0.257", "H 0.999 -0.044 2.052", "H -0.428 -0.773 -1.686", "H 3.038 -0.191 -1.413", "H 0.273 -2.411 1.773", "H 1.821 -2.665 0.520", "H -0.698 -3.624 2.265", "H -1.436 -2.141 1.642", "H -2.148 1.668 1.139", "H -0.830 0.932 1.512", "H -1.492 -1.450 0.073", "H -2.168 -0.579 1.189"], "saddle 6": ["C 1.455 0.691 -2.839", "C 0.453 1.056 -1.756", "O 0.191 -0.072 -0.916", "Si -1.444 -0.368 -0.180", "O -1.289 1.143 0.605", "O -0.791 -1.746 0.570", "O -2.156 -0.546 -1.697", "O -2.973 -0.589 0.621", "O 0.711 0.921 2.405", "O 2.110 -0.099 0.724", "O -0.403 -1.345 3.274", "H 1.676 1.568 -3.468", "H 1.059 -0.109 -3.485", "H 2.401 0.340 -2.395", "H -0.487 1.410 -2.213", "H 0.840 1.887 -1.139", "H -2.092 1.373 1.097", "H 0.086 -1.996 0.245", "H -1.532 -0.587 -2.435", "H -3.442 -1.387 0.345", "H 1.366 -0.143 -0.014", "H -0.043 1.168 1.796", "H 1.511 0.439 1.608", "H 2.809 0.489 0.396", "H 0.209 -2.014 3.617", "H 0.356 0.124 2.897", "H -0.580 -1.609 2.337"]}, "run_times": ["search by a learned potential (OrbMol-v2) plus a model of solvation (27 atoms): 1,288 s on 32 vCPUs (Intel Xeon).", "convergence of saddles, with the descents to their ends, by B3LYP-D4 in C-PCM water, in PySCF, 7 runs (27 atoms): 368 to 749 s each on 8 vCPUs (AMD EPYC, Intel Xeon).", "relaxation of the lowest candidates by B3LYP-D4 in C-PCM water, in PySCF, 6 runs (27 atoms): 109 to 404 s each on 8 vCPUs (AMD EPYC, Intel Xeon).", "vibrations by B3LYP-D4 in C-PCM water, in PySCF, 12 runs (15 to 27 atoms): 134 to 1,140 s each on 16 vCPUs (AMD EPYC, Intel Xeon).", "def2-TZVPD single points in PySCF, in four functionals in SMD water, and in ωB97M-V also in C-PCM and a vacuum, 17 runs (3 to 27 atoms): 18 to 1,490 s each on 4 vCPUs (AMD EPYC, Intel Xeon).", "search by a learned potential (OrbMol-v2) plus a model of solvation, 2 runs (12 to 15 atoms): 109 to 287 s each on 16 vCPUs (AMD EPYC).", "relaxation of the lowest candidates by B3LYP-D4 in C-PCM water, in PySCF, 5 runs (3 to 15 atoms): 17 to 133 s each on 4 vCPUs (AMD EPYC).", "vibrations by B3LYP-D4 in C-PCM water, in PySCF, 4 runs (3 to 12 atoms): 7 to 235 s each on 4 vCPUs (AMD EPYC, Intel Xeon).", "search by a learned potential (OrbMol-v2) plus a model of solvation, 3 runs (3 to 9 atoms): 10 to 208 s each on 4 vCPUs (AMD EPYC)."]}